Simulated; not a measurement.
{"formula": "ZnTe", "space_group": "Pmmn", "property": "orbital make-up of the electronic states", "method": {"name": "r²SCAN+rVV10, with Löwdin's projections of the states", "program": "our DFT code", "known_error": "In our tests on 61 crystals, our DFT code and VASP agreed within 0.05 eV on a centre and 1 point on a share nine times in ten, but another choice of orbitals often changes a share by 10 to 60% of itself, and typically moves a centre by 0.1 eV, or by 0.3 for an early metal's d and 0.7 for a metal's p."}, "notes": ["Our DFT code projects the states on free atoms' orbitals, made orthogonal by Löwdin's method, and our own script averages over energy, so counts and shares are approximate.", "A shell's centre is the mean energy of the middle 80% of its filled states, over all its element's atoms, and its marks are the means around their 10% and 90% points. Its count includes its share of the bonds, so a formally empty shell has one too.", "In our tests against measurement (in arXiv:1505.05245 and arXiv:2007.11150), r²SCAN put the d states of Zn and Cd 1.6 to 3.2 eV too high.", "Energies are from the valence-band top, and states are counted down to −17 eV. A shell may have gaps between its marks, so its centre is a mean and needn't be a level. Weight in a distant band can pull a mark far out, and the centre too.", "The shares of the highest filled and the lowest empty state are means over any states that are degenerate with them. Those within 0.3 eV can differ, since a flatter band nearby can outweigh that state.", "These states are calculated without spin–orbit coupling, which would split Te 5p.", "The remaining notes are on the crystal's structure and ground state.", "The gap in r²SCAN+rVV10 is typically 20 to 30% too narrow, by our tests.", "With spin–orbit coupling a gap in r²SCAN+rVV10 is usually too narrow, so it needn't be nearer the real one than the gap without."], "caution": "Some of these results are doubtful; see the notes after them.", "values": {"filled_shells": {"Zn 3d": {"electrons_per_atom": 10.0, "centre_eV": -6.99, "lower_mark_eV": -7.2, "upper_mark_eV": -6.8}, "Te 5s": {"electrons_per_atom": 1.9, "centre_eV": -11.14, "lower_mark_eV": -11.8, "upper_mark_eV": -7.7}, "Te 5p": {"electrons_per_atom": 5.0, "centre_eV": -2.4, "lower_mark_eV": -5.3, "upper_mark_eV": -0.8}}, "shares_within_0.3_eV_of_the_valence_band_top_percent": {"Te 5p": 92, "Zn 3d": 4, "the rest": 4}, "shares_within_0.3_eV_of_the_conduction_band_bottom_percent": {"Te 5p": 31, "Te 5s": 5, "the rest": 63}, "shares_of_the_highest_filled_state_percent": {"Te 5p": 93, "Zn 3d": 4, "the rest": 3}, "shares_of_the_lowest_empty_state_percent": {"Te 5p": 28, "Te 5s": 6, "the rest": 65}}, "structure": {"origin_choice": 2, "cell": {"a": 4.28, "b": 13.344, "c": 6.295}, "sites": [["Zn", "2a", 0.25, 0.25, 0.058], ["Zn", "4e", 0.25, 0.6069, 0.458], ["Te", "2b", 0.25, 0.75, 0.1785], ["Te", "4e", 0.25, 0.0889, 0.3031]], "relaxed_in": "r²SCAN+rVV10", "starting_structure": "a calculated one from the Alexandria database"}, "ground_state": {"method": "r²SCAN+rVV10", "program": "our DFT code", "energy_above_hull_meV_per_atom": 108, "magnetic_order": "none"}, "notes_on_the_results": {"notes": ["The rest of the states lies in shells that aren't named, such as most elements' outer s, or in no orbital, as between the atoms. At the conduction-band bottom it is so large that the named shells are a poor description. Most metals' empty p shells aren't projected on, so their neighbours' counts and shares take in part of that weight.", "The remaining notes are on the crystal's structure and ground state.", "The crystal lies 108 meV per atom above another structure of this formula, a measured one (COD 1540181) in space group F-43m."]}, "run_times": {"this_property": ["Our DFT code, r²SCAN+rVV10 single point with density of states (12 atoms, 72 k-points, 585-point k-mesh for the density of states): 30 s on 16 vCPUs (AMD EPYC)."]}}